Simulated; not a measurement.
{"material": "amorphous SiO₂/largely crystalline HfO₂ with an oxide layer of 75% Ga and 25% Ba", "family": "dipole layers between amorphous silica and largely crystalline hafnia", "design": {"dopant": "Ga", "codopant": "Ba", "share": 25}, "added_cations_1e14_per_cm2": {"Ba": 1.81, "Ga": 5.44}, "method": "Learned potentials made this structure. NEP89 quenched the two films, and PET-MAD relaxed them, and then, with every mass set to 25 u, melted the middle of the stack at 5000 K, held it at 3200 K for 4.5 ps, cooled it to 1400 K in 9 ps and then to 100 K, and relaxed it. r²SCAN at 500 eV (PAW, Γ point, dipole correction) then relaxed it for up to 12 steps, towards 0.12 eV/Å. Atoms tagged 0 stayed where the potentials put them, and those tagged 2 moved as one body. The undoped stacks' and crystalline oxides' values were calculated beforehand in the DFT code, with the same PAW files. A threshold shift is the vacuum step of a blank, which is the same stack with a layer of HfO₂, less this stack's.", "check_against_measurements": "This method missed its check: for six elements, differences between mean shifts were 0.32 V off, where 0.25 was allowed and predicting no change gives 0.44. That supports a large change's direction, and not its size. The other quantities are unchecked. No measured shift was compared for Ba. No measured shift was compared for Ga.", "limits": "There is no silicon channel, gate metal or fixed charge, and the layer was put at the interface by hand. The potentials have no explicit long-range electrostatics. PET-MAD's energies favour large dipoles more than r²SCAN's do, so it probably exaggerates differences between layers. The slab's free faces can set its gap. The melt's height is fixed by an assumed volume for each oxide, which the added thickness mostly repeats.", "note": "This is one small glass. Its step scatters from glass to glass by 0.6 to 1.2 V, depending on the layer, so only the mean of many is a prediction. A state's shares are as the DFT code divides it among the atoms, and another division would give other shares.", "zero_of_the_shifts": "The blank only adds HfO₂ to HfO₂, which should shift nothing, yet its vacuum step lies 0.26 ± 0.05 V from that of the stack with no layer, for an unknown cause. So the zero of these shifts is unsure by about that much, and those from the blank were mostly more negative than the measured ones.", "threshold_shift_of_all_cells_V": {"mean": -0.39, "standard_error": 0.079, "cells": 128, "mean_from_the_stack_with_no_layer": -0.126}, "r2SCAN": {"vacuum_step_hafnia_less_silica_eV": -0.848, "slab_gap_eV": 3.636, "highest_filled_state_shares": {"Si": 0.04, "O": 0.95, "Hf": 0.0, "Ga": 0.0, "Ba": 0.01}, "lowest_empty_state_shares": {"Si": 0.06, "O": 0.56, "Hf": 0.14, "Ga": 0.22, "Ba": 0.02}, "threshold_shift_V": -0.846, "largest_force_left_eV_per_angstrom": 0.074, "dopants": {"Ba": {"effective_coordination_number": 5.24, "oxygen_bond_angstrom": 2.738, "share_of_its_oxygens_on_Si": 0.75, "share_of_its_oxygens_on_Hf": 0.42}, "Ga": {"effective_coordination_number": 4.01, "oxygen_bond_angstrom": 1.861, "share_of_its_oxygens_on_Si": 0.62, "share_of_its_oxygens_on_Hf": 0.43}}, "Si_O_Si_bridges": 37, "oxygens_on_one_Si": 22, "O_O_bonds": 0}, "structure_from_the_learned_potentials": {"cell_angstrom": [10.5, 10.5, 29.0], "elements": "Si O O O O O Si O O O O O Si Si O Si O O O Si O O O Si O Si Si Si O O Si Si O Si Si Si O O O Si Si O Si O O Si O O O O O Si O Si O O O O Si O Si O Si O O O O O O O O O O O O O O O Hf Hf O O O O O Hf Hf Hf Hf O O O O O O O Hf O Hf Hf O Hf O Hf Hf O O O O O Hf O O O O O O Hf O O O Hf O O Hf Hf O Hf O O Hf O Hf Hf O Hf O O O O O O Hf Hf O Ga O Ga O O O O O O Ga O Ga O O Ba Ga Ba Ga", "tags": "1101111100111111100001001000011101100010000010000010101010100010111001111112221212212121112122112122222122211121121221121211111222122122111222111111111111111111111", "positions_angstrom": [[5.658, 3.834, 17.254], [1.061, 5.382, 13.141], [5.498, 1.942, 7.804], [5.098, 8.445, 14.07], [6.604, 3.331, 13.571], [3.555, 7.923, 10.023], [2.507, 6.788, 9.459], [10.44, 0.327, 15.106], [8.62, 5.064, 6.704], [3.021, 6.167, 8.01], [2.601, 1.948, 16.37], [7.545, 4.851, 11.576], [4.989, 8.435, 10.609], [6.335, 4.6, 12.656], [2.238, 3.494, 11.746], [8.947, 8.393, 12.247], [9.092, 7.015, 11.402], [2.45, 4.68, 5.801], [6.457, 4.384, 8.033], [3.416, 8.642, 6.265], [3.221, 0.674, 7.444], [8.344, 5.765, 9.229], [1.993, 8.897, 7.061], [6.089, 3.212, 6.982], [10.232, 4.709, 10.918], [8.752, 9.887, 7.326], [2.376, 6.126, 6.495], [6.188, 8.374, 7.816], [5.011, 3.895, 5.978], [3.912, 1.437, 9.865], [1.227, 4.863, 11.67], [3.66, 3.249, 12.526], [9.232, 0.253, 6.026], [8.812, 5.541, 10.789], [10.193, 6.961, 16.837], [0.744, 7.982, 7.588], [3.233, 3.182, 7.796], [9.786, 8.64, 7.498], [1.132, 7.673, 9.143], [7.53, 5.58, 7.82], [8.826, 3.444, 6.605], [0.48, 1.343, 7.644], [0.002, 1.269, 6.084], [3.533, 9.895, 5.235], [2.135, 5.761, 10.599], [3.462, 3.5, 6.197], [7.404, 2.807, 6.134], [4.726, 8.61, 7.198], [8.807, 0.345, 8.645], [3.287, 2.171, 5.29], [8.819, 9.625, 11.2], [3.953, 1.818, 8.346], [7.63, 0.686, 14.716], [2.821, 0.724, 5.838], [3.43, 3.373, 14.13], [9.991, 2.781, 5.677], [4.863, 4.221, 11.959], [9.069, 2.975, 8.147], [6.153, 7.52, 13.205], [6.768, 6.92, 7.398], [9.789, 1.638, 8.704], [0.836, 6.633, 6.657], [9.182, 1.143, 14.459], [7.237, 9.408, 7.152], [4.825, 9.866, 11.43], [10.134, 1.626, 10.267], [9.655, 5.467, 16.662], [3.229, 7.18, 5.584], [1.272, 0.677, 5.323], [6.197, 5.951, 13.591], [1.095, 6.966, 17.772], [6.041, 8.636, 9.403], [6.625, 0.609, 18.67], [1.046, 5.481, 19.869], [8.947, 8.878, 20.108], [10.078, 5.367, 23.716], [2.021, 5.373, 23.755], [7.59, 3.625, 21.947], [2.393, 1.83, 18.325], [0.873, 0.118, 23.336], [8.942, 1.833, 20.192], [10.116, 3.617, 21.759], [2.023, 8.866, 23.756], [6.605, 6.256, 18.875], [4.823, 5.379, 23.697], [10.367, 0.1, 19.629], [3.454, 8.872, 22.221], [10.456, 3.656, 19.665], [0.979, 9.252, 14.625], [3.735, 7.16, 18.034], [4.825, 1.878, 23.699], [0.971, 8.748, 19.699], [10.115, 7.119, 21.759], [4.864, 7.124, 21.739], [9.027, 0.208, 18.128], [4.043, 10.162, 17.789], [8.706, 5.375, 22.243], [10.418, 7.866, 15.586], [8.706, 1.875, 22.243], [0.874, 7.12, 23.338], [7.592, 7.127, 21.948], [6.114, 0.127, 23.331], [4.823, 8.876, 23.695], [2.417, 8.826, 18.202], [0.875, 3.618, 23.338], [2.335, 0.119, 21.938], [4.863, 3.622, 21.743], [1.374, 0.096, 18.123], [6.63, 3.403, 18.513], [3.753, 5.536, 20.097], [6.116, 3.626, 23.33], [0.936, 1.87, 19.831], [3.63, 8.901, 20.016], [7.263, 5.377, 23.76], [3.741, 1.649, 19.823], [2.338, 3.622, 21.941], [10.079, 8.875, 23.715], [7.648, 9.212, 18.364], [6.203, 8.842, 19.729], [2.025, 1.868, 23.755], [6.389, 8.813, 16.856], [6.116, 7.126, 23.328], [5.637, 2.536, 16.185], [10.351, 8.714, 13.022], [5.074, 7.123, 19.634], [8.01, 5.121, 17.991], [2.619, 8.855, 16.029], [3.455, 1.871, 22.224], [7.266, 1.878, 23.765], [7.588, 0.128, 21.949], [2.65, 5.401, 18.511], [7.263, 8.878, 23.761], [3.454, 5.374, 22.223], [4.956, 0.035, 19.618], [2.335, 7.122, 21.936], [8.706, 8.877, 22.242], [9.003, 5.368, 19.942], [9.14, 3.348, 18.149], [1.521, 3.701, 18.171], [4.862, 0.125, 21.742], [10.083, 1.869, 23.712], [10.114, 0.115, 21.756], [10.279, 7.122, 19.73], [4.694, 9.245, 15.98], [4.137, 4.229, 17.595], [4.012, 2.12, 15.316], [9.043, 2.647, 15.182], [5.353, 1.214, 10.964], [2.361, 9.798, 13.204], [7.045, 1.6, 10.86], [4.591, 0.405, 14.826], [9.555, 1.323, 12.895], [5.577, 7.414, 11.673], [4.218, 1.662, 12.408], [7.919, 1.945, 18.662], [9.073, 7.508, 17.953], [7.167, 2.483, 15.014], [6.676, 4.847, 16.495], [7.621, 8.221, 13.203], [0.803, 3.86, 15.12], [4.088, 10.28, 13.148], [1.15, 10.05, 10.938], [8.653, 0.972, 11.355]]}, "structure_after_r2SCAN": {"cell_angstrom": [10.5, 10.5, 29.0], "elements": "Si O O O O O Si O O O O O Si Si O Si O O O Si O O O Si O Si Si Si O O Si Si O Si Si Si O O O Si Si O Si O O Si O O O O O Si O Si O O O O Si O Si O Si O O O O O O O O O O O O O O O Hf Hf O O O O O Hf Hf Hf Hf O O O O O O O Hf O Hf Hf O Hf O Hf Hf O O O O O Hf O O O O O O Hf O O O Hf O O Hf Hf O Hf O O Hf O Hf Hf O Hf O O O O O O Hf Hf O Ga O Ga O O O O O O Ga O Ga O O Ba Ga Ba Ga", "tags": "1101111100111111100001001000011101100010000010000010101010100010111001111112221212212121112122112122222122211121121221121211111222122122111222111111111111111111111", "positions_angstrom": [[5.76, 3.792, 17.204], [1.098, 5.245, 13.112], [5.498, 1.942, 7.804], [5.222, 8.395, 14.046], [6.746, 3.262, 13.532], [3.574, 7.886, 10.047], [2.511, 6.773, 9.464], [10.53, 0.184, 15.088], [8.62, 5.064, 6.704], [3.021, 6.167, 8.01], [2.677, 1.896, 16.346], [7.624, 4.795, 11.54], [5.02, 8.382, 10.612], [6.435, 4.53, 12.633], [2.332, 3.424, 11.7], [9.064, 8.317, 12.201], [9.21, 6.944, 11.36], [2.45, 4.68, 5.801], [6.457, 4.384, 8.033], [3.416, 8.642, 6.265], [3.221, 0.674, 7.444], [8.368, 5.754, 9.212], [1.993, 8.897, 7.061], [6.089, 3.212, 6.982], [10.294, 4.63, 10.851], [8.752, 9.887, 7.326], [2.376, 6.126, 6.495], [6.188, 8.374, 7.816], [5.011, 3.895, 5.978], [3.942, 1.413, 9.863], [1.28, 4.768, 11.629], [3.739, 3.192, 12.514], [9.232, 0.253, 6.026], [8.884, 5.482, 10.749], [10.3, 6.892, 16.819], [0.744, 7.982, 7.588], [3.233, 3.182, 7.796], [9.786, 8.64, 7.498], [1.146, 7.666, 9.143], [7.53, 5.58, 7.82], [8.826, 3.444, 6.605], [0.48, 1.343, 7.644], [0.002, 1.269, 6.084], [3.533, 9.895, 5.235], [2.17, 5.712, 10.583], [3.462, 3.5, 6.197], [7.404, 2.807, 6.134], [4.726, 8.61, 7.198], [8.807, 0.345, 8.645], [3.287, 2.171, 5.29], [8.928, 9.56, 11.168], [3.953, 1.818, 8.346], [7.718, 0.545, 14.592], [2.821, 0.724, 5.838], [3.5, 3.32, 14.114], [9.991, 2.781, 5.677], [4.955, 4.151, 11.955], [9.069, 2.975, 8.147], [6.255, 7.454, 13.169], [6.768, 6.92, 7.398], [9.789, 1.638, 8.704], [0.836, 6.633, 6.657], [9.284, 1.002, 14.426], [7.237, 9.408, 7.152], [4.876, 9.813, 11.426], [10.151, 1.619, 10.26], [9.737, 5.405, 16.653], [3.229, 7.18, 5.584], [1.272, 0.677, 5.323], [6.297, 5.885, 13.561], [1.201, 6.9, 17.746], [6.054, 8.615, 9.401], [6.737, 0.562, 18.662], [1.174, 5.441, 19.859], [9.059, 8.829, 20.089], [10.202, 5.32, 23.701], [2.145, 5.326, 23.74], [7.713, 3.578, 21.932], [2.503, 1.79, 18.317], [0.997, 0.07, 23.32], [9.052, 1.778, 20.17], [10.24, 3.57, 21.743], [2.146, 8.819, 23.74], [6.744, 6.249, 18.898], [4.947, 5.332, 23.682], [10.481, 0.055, 19.609], [3.578, 8.825, 22.205], [10.577, 3.62, 19.649], [1.1, 9.136, 14.598], [3.856, 7.112, 18.011], [4.948, 1.831, 23.683], [1.082, 8.691, 19.675], [10.239, 7.072, 21.744], [4.988, 7.077, 21.723], [9.138, 0.15, 18.106], [4.159, 10.114, 17.768], [8.83, 5.328, 22.228], [10.546, 7.736, 15.528], [8.83, 1.828, 22.227], [0.998, 7.072, 23.322], [7.715, 7.08, 21.932], [6.238, 0.08, 23.315], [4.947, 8.829, 23.679], [2.524, 8.782, 18.194], [0.999, 3.571, 23.322], [2.459, 0.072, 21.922], [4.987, 3.575, 21.727], [1.491, 0.052, 18.118], [6.748, 3.343, 18.446], [3.876, 5.489, 20.07], [6.24, 3.579, 23.315], [1.046, 1.827, 19.808], [3.742, 8.856, 19.995], [7.387, 5.33, 23.745], [3.846, 1.599, 19.808], [2.462, 3.575, 21.925], [10.202, 8.828, 23.699], [7.757, 9.15, 18.374], [6.308, 8.809, 19.731], [2.149, 1.821, 23.74], [6.489, 8.742, 16.865], [6.24, 7.079, 23.312], [5.749, 2.507, 16.117], [10.467, 8.633, 12.977], [5.184, 7.085, 19.626], [8.101, 5.074, 17.975], [2.719, 8.784, 16.018], [3.579, 1.824, 22.208], [7.39, 1.831, 23.75], [7.712, 0.081, 21.933], [2.771, 5.355, 18.49], [7.387, 8.831, 23.746], [3.578, 5.327, 22.207], [5.066, -0.01, 19.608], [2.459, 7.075, 21.92], [8.83, 8.83, 22.226], [9.125, 5.324, 19.914], [9.252, 3.302, 18.141], [1.629, 3.657, 18.158], [4.986, 0.078, 21.726], [10.207, 1.822, 23.696], [10.238, 0.068, 21.741], [10.394, 7.07, 19.716], [4.8, 9.163, 15.99], [4.231, 4.14, 17.566], [4.096, 2.068, 15.304], [9.117, 2.482, 15.182], [5.39, 1.153, 10.95], [2.477, 9.734, 13.21], [7.089, 1.512, 10.881], [4.692, 0.347, 14.845], [9.689, 1.203, 12.866], [5.636, 7.354, 11.652], [4.294, 1.603, 12.414], [8.042, 1.886, 18.628], [9.2, 7.479, 17.921], [7.252, 2.327, 14.943], [6.73, 4.881, 16.505], [7.727, 8.14, 13.142], [0.852, 3.775, 15.153], [4.208, 10.2, 13.175], [1.235, 10.117, 10.993], [8.707, 0.899, 11.351]]}, "run_times": ["melt and quench of 2 cells with the learned potential PET-MAD, 64 runs (163 atoms): 2,168 to 7,586 s each on 4 vCPUs (AMD EPYC, Intel Xeon).", "r²SCAN relaxation, 128 runs (163 atoms): 116 to 710 s each on 16 vCPUs (AMD EPYC, Intel Xeon).", "HSE06 single point, 4 runs (163 atoms): 454 to 679 s each on 16 vCPUs (AMD EPYC)."]}